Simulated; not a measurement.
{"formula": "V3CrMn4", "space_group": "P4/mmm", "property": "relaxed structure and formation energy", "method": {"name": "r²SCAN", "program": "dft", "known_error": "On magnetic metals in our tests, it missed measured formation enthalpies by 0.08 eV per atom and volumes by 2% on average. Its competing phases and elements may have used any of our builds. Put on one zero, their energies agreed within 0.13 meV per atom in nine of ten, but about one magnetic run in fifty ended in another state."}, "notes": ["A learned potential took the relaxation's first steps, and DFT finished it. No distortion of lower symmetry was looked for, except any that an order of spins or orbitals brings, so the crystal may be unstable against one.", "In our tests the cohesive energies of 22 transition metals missed by 0.4 eV per atom on average, and a compound carries its elements' errors in proportion.", "The states at the Fermi level are averaged over about 0.1 eV.", "A label such as V1 counts that element's sites, in the structure's order.", "The formation energy is relative to bcc V, antiferromagnetic bcc Cr and antiferromagnetic δ-Mn (lower in r²SCAN than its usual form).", "Our list of phases has no other structure of this formula, so none was compared.", "r²SCAN puts the magnetic metals Cr, Fe and Co too low in energy beside many of their compounds, so one that has been made can seem unstable, most of all where that element is among its competing phases. In our tests, the formation energies of CoSb, Co₂P, Zr₂Co, HfCo₂, FeGe, FeSi and Cr₃Si lay about 0.1 to 0.2 eV per atom above measured ones, but those of Pt's alloys with Cr or Fe (CrPt₃, FePt, FePt₃ and Fe₃Pt) lay about as far below.", "r²SCAN can give a metal moments that are too large, or that the real one lacks, and can choose the wrong order.", "r²SCAN's large moments on V or Mn made several metals' volumes over 5% too large in our tests."], "values": {"formation_energy_eV_per_atom": -0.177, "energy_above_hull_meV_per_atom": 2, "cohesive_energy_eV_per_atom": 3.98, "band_gap_eV": 0.0, "states_at_fermi_level_per_eV_per_atom": 0.47, "unenhanced_sommerfeld_coefficient_mJ_per_K2_per_mol_of_atoms": 1.1, "density_g_per_cm3": 6.49, "volume_Å3_per_atom": 13.57, "magnetic_order": "ferrimagnetic", "kind_of_order_is_decided_in_this_method": true, "net_moment_μB_per_formula_unit": 1.22, "dimensions_of_bonding": 3, "is_polar": false, "nearest_neighbours_Å": {"V–Mn": 2.58, "Cr–Mn": 2.63}, "neighbours": {"V1": "8 Mn at 2.60 Å and 6 V (4 at 3.00 and 2 at 3.01 Å)", "V2": "8 Mn (4 at 2.58 and 4 at 2.61 Å), 5 V (4 at 3.00 and 1 at 3.01 Å) and 1 Cr at 3.02 Å", "Cr": "8 Mn at 2.63 Å, 4 Cr at 3.00 Å and 2 V at 3.02 Å", "Mn1": "8 V (4 at 2.60 and 4 at 2.61 Å) and 6 Mn (1 at 2.98, 1 at 2.99 and 4 at 3.00 Å)", "Mn2": "4 V at 2.58 Å, 4 Cr at 2.63 Å and 5 Mn (1 at 2.98 and 4 at 3.00 Å)"}, "lowest_mixture_of_other_formulas": [{"formula": "V5CrMn6", "space_group": "Immm", "share_of_atoms": 0.75, "formation_energy_eV_per_atom": -0.199, "structure_is_from": "Alexandria"}, {"formula": "VMn2", "space_group": "I4/mmm", "share_of_atoms": 0.188, "formation_energy_eV_per_atom": -0.161, "structure_is_by_analogy": true}, {"formula": "Cr", "share_of_atoms": 0.062}], "energy_above_that_mixture_meV_per_atom": 2}, "structure": {"cell": {"a": 3.001, "c": 12.053}, "sites": [["V", "1a", 0, 0, 0], ["V", "2g", 0, 0, 0.2496], ["Cr", "1b", 0, 0, 0.5], ["Mn", "2h", 0.5, 0.5, 0.1239], ["Mn", "2h", 0.5, 0.5, 0.3713]], "relaxed_in": "r²SCAN", "before_relaxation": {"source": "a calculated one from the Alexandria database", "space_group": "P4/mmm", "cell": {"a": 2.858, "c": 11.45}, "sites": [["V", "1a", 0, 0, 0], ["V", "2g", 0, 0, 0.2509], ["Cr", "1b", 0, 0, 0.5], ["Mn", "2h", 0.5, 0.5, 0.1262], ["Mn", "2h", 0.5, 0.5, 0.3776]]}}, "notes_on_the_results": {"notes": ["The hull is built from a list of measured and predicted phases of these elements, in the same method. Most of those were relaxed by a learned potential and then loosely by DFT, which in a few left the potential's cell as it was. Where a further search of such a phase's structure and magnetic order ended lower and lowers the hull, that result counts.", "The relaxed crystal is itself among the listed phases, one from Alexandria."]}, "run_times": {"relaxation_and_ground_state": ["The learned potential PET-OMat, first guess at the structure, which DFT may not use (8 atoms): 8 s on 4 vCPUs (AMD EPYC).", "r²SCAN single point (8 atoms, 98 k-points, spin-polarised): 31 s on 4 vCPUs (AMD EPYC).", "r²SCAN relaxation, 4 runs: from 15 s (8 atoms, 392 k-points, spin-polarised, 7 steps) to 55 s (16 atoms, 180 k-points, spin-polarised, 12 steps) on 16 vCPUs (AMD EPYC), summing to 1.8 min.", "r²SCAN relaxation (8 atoms, 324 k-points, 6 steps): 19 s on 4 vCPUs (AMD EPYC).", "r²SCAN single point, 61 runs: from 12 s to 65 s (both of those: 8 atoms, 392 k-points, spin-polarised, light settings) on 4 vCPUs (AMD EPYC), summing to 30 min.", "r²SCAN single point, 10 runs (16 atoms, 200 k-points, spin-polarised, light settings): 16 to 30 s each on 16 vCPUs (AMD EPYC), summing to 3.8 min.", "r²SCAN relaxation (16 atoms, 180 k-points, spin-polarised, 15 steps): 21 min on 16 vCPUs (AMD EPYC).", "r²SCAN single point with band energies (8 atoms, 768 k-points, bands at 207 k-points, spin-polarised): 21 s on 16 vCPUs (Intel Xeon).", "Together these used 9.3 vCPU-hours."]}}